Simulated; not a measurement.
{"formula": "MnTiO4", "space_group": "Cccm", "property": "magnetic ground state among collinear orders", "method": {"name": "r²SCAN+U (U = 1.7 eV on Mn and 1.4 eV on Ti)", "program": "dft", "known_error": "On oxides and halides with a U in our tests, it told rightly whether a magnet has a net moment or is an antiferromagnet in 158 of 184, missed measured ordered moments by 0.3 μB on average, and gave an order to 10 of 11 that really have none. Its competing phases and elements may have used any of our builds. Put on one zero, their energies agreed within 0.13 meV per atom in nine of ten, but about one magnetic run in fifty ended in another state."}, "notes": ["The moments are spins alone, and a site's is that within a sphere whose radius is about 0.4 of its atom's shortest bond.", "In our tests on oxides, the gap in r²SCAN with a U missed measured ones by 0.5 eV on average, and was about as often too wide as too narrow."], "caution": "Some of these results are doubtful; see the notes after them.", "structure": {"cell": {"a": 5.385, "b": 8.671, "c": 5.618}, "sites": [["Mn", "4a", 0, 0, 0.25], ["Ti", "4e", 0.25, 0.25, 0], ["O", "8h", 0, 0.2192, 0.25], ["O", "8l", 0.2335, 0.0225, 0]], "relaxed_in": "r²SCAN+U (U = 1.7 eV on Mn and 1.4 eV on Ti)", "starting_structure": "a calculated one from the Open Quantum Materials Database"}, "values": {"magnetic_order": "antiferromagnetic", "kind_of_order_is_decided_in_this_method": true, "net_moment_μB_per_formula_unit": 0.0, "site_moments_μB": {"Mn": [2.59, -2.59]}, "list_of_orders": [{"order": "the ground state's order (spins opposed in none of the Mn–Mn pairs at 2.81 Å and all at 5.10 Å)", "energy_meV_per_magnetic_atom": -1.4}, {"order": "spins opposed in none of the Mn–Mn pairs at 2.81 Å and half at 5.10 Å", "energy_meV_per_magnetic_atom": -1.2}, {"order": "parallel spins", "energy_meV_per_magnetic_atom": 0}, {"order": "spins opposed in half of the Mn–Mn pairs at 2.81 Å and half at 5.10 Å", "energy_meV_per_magnetic_atom": 1.5}, {"order": "spins opposed in all of the Mn–Mn pairs at 2.81 Å and half at 5.10 Å", "energy_meV_per_magnetic_atom": 11.2}]}, "ground_state": {"method": "r²SCAN+U", "program": "dft", "energy_above_hull_meV_per_atom": 84}, "notes_on_the_results": {"notes": ["By their coarse meshes of k-points, the list's energies can be several meV off.", "The crystal's relaxation began in space group C2/c with 12 atoms in the primitive cell, and ended within 0.03 Å of the higher symmetry of space group Cccm.", "Another structure of this formula, one from Alexandria in space group P2_1/c, lies 65 meV per atom below the crystal.", "Spins are parallel out to 2.81 Å, and opposed in all of the Mn–Mn pairs at 5.10 Å and in none at 5.39 Å. The spins form alternating (010) layers, 4.3 Å apart.", "This is the lowest state found from 11 collinear starts. The list's distances and energies, per Mn, are from rougher runs with fewer k-points, on the structure relaxed from parallel spins. With the two compared states relaxed and with the full k-points, this state lies 1.4 meV per Mn below parallel spins. The list leaves out further states, from +2.7 up."]}}